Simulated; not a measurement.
{"formula": "La2Ru2Cu", "space_group": "C2/c", "property": "relaxed structure and formation energy", "method": {"name": "r²SCAN", "program": "dft", "known_error": "On alloys and other crystals with few anions or none in our tests, it missed measured formation enthalpies by 0.05 eV per atom and volumes by 1.5% on average. Its competing phases and elements may have used any of our builds. Put on one zero, their energies agreed within 0.13 meV per atom in nine of ten, but about one magnetic run in fifty ended in another state."}, "notes": ["DFT took every step of the relaxation. No distortion of lower symmetry was looked for, except any that an order of spins or orbitals brings, so the crystal may be unstable against one.", "The hull is built from a list of measured and predicted phases of these elements, in the same method. Most of those were relaxed by a learned potential and then loosely by DFT, which in a few left the potential's cell as it was.", "In our tests the cohesive energies of 22 transition metals missed by 0.4 eV per atom on average, and a compound carries its elements' errors in proportion.", "The states at the Fermi level are averaged over about 0.1 eV.", "The formation energy is relative to double hcp La, hcp Ru and fcc Cu.", "Our list of phases has no other structure of this formula, so none was compared."], "values": {"formation_energy_eV_per_atom": -0.131, "energy_above_hull_meV_per_atom": 77, "cohesive_energy_eV_per_atom": 5.0, "band_gap_eV": 0.0, "states_at_fermi_level_per_eV_per_atom": 0.58, "unenhanced_sommerfeld_coefficient_mJ_per_K2_per_mol_of_atoms": 1.37, "density_g_per_cm3": 8.51, "volume_Å3_per_atom": 21.21, "magnetic_order": "none", "dimensions_of_bonding": 3, "is_polar": false, "nearest_neighbours_Å": {"Ru–Ru": 2.57, "Ru–Cu": 2.66, "La–Ru": 2.7}, "neighbours": {"La": "6 Ru at 2.70 to 3.38 Å, 4 Cu (1 at 3.13, 1 at 3.25 and 2 at 3.44 Å) and 5 La at 3.59 to 3.64 Å", "Ru": "2 Ru at 2.57 and 2.90 Å, 2 Cu at 2.66 and 2.69 Å and 6 La at 2.70 to 3.38 Å", "Cu": "4 Ru (2 at 2.66 and 2 at 2.69 Å) and 8 La (2 at 3.13, 2 at 3.25 and 4 at 3.44 Å)"}, "lowest_mixture_of_other_formulas": [{"formula": "LaRu", "space_group": "P6_3/mmc", "share_of_atoms": 0.72, "formation_energy_eV_per_atom": -0.244, "structure_is_from": "OQMD"}, {"formula": "LaCu5", "space_group": "P6/mmm", "share_of_atoms": 0.24, "formation_energy_eV_per_atom": -0.137, "structure_is_from": "the Materials Project"}, {"formula": "Ru", "share_of_atoms": 0.04}], "energy_above_that_mixture_meV_per_atom": 77}, "structure": {"cell": {"a": 9.361, "b": 5.508, "c": 8.504, "beta": 104.66}, "sites": [["La", "8f", 0.1417, 0.1687, 0.1421], ["Ru", "8f", 0.1412, 0.3825, 0.5149], ["Cu", "4e", 0, 0.6348, 0.25]], "relaxed_in": "r²SCAN", "before_relaxation": {"source": "a calculated one from the Alexandria database", "space_group": "C2/c", "cell": {"a": 9.5, "b": 5.54, "c": 8.475, "beta": 104.84}, "sites": [["La", "8f", 0.1429, 0.162, 0.1432], ["Ru", "8f", 0.1406, 0.3806, 0.515], ["Cu", "4e", 0, 0.6365, 0.25]]}}, "notes_on_the_results": {"notes": ["No lower state came from starting with parallel or opposed spins."]}, "run_times": {"relaxation_and_ground_state": ["The learned potential PET-MAD, first guess at the structure, which DFT may not use (10 atoms): 12 s on 4 vCPUs (Intel Xeon).", "r²SCAN single point, 5 runs (10 atoms): from 17 s (144 k-points, light settings) to 24 s (48 k-points, spin-polarised) on 4 vCPUs (Intel Xeon), summing to 1.8 min.", "r²SCAN single point, 18 runs: from 11 s (10 atoms, 144 k-points, spin-polarised, light settings) to 39 s (20 atoms, 96 k-points, spin-polarised, light settings) on 16 vCPUs, summing to 6.2 min.", "r²SCAN relaxation, 3 runs (10 atoms): from 11 s (75 k-points, 5 steps) to 23 s (196 k-points, 7 steps) on 16 vCPUs, summing to 47 s.", "r²SCAN single point with band energies (10 atoms, 196 k-points, bands at 297 k-points): 24 s on 16 vCPUs (Intel Xeon).", "Together these used 2.1 vCPU-hours."]}}